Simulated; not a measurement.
{"formula": "Li3IrH6", "space_group": "Pnma", "property": "relaxed structure and formation energy", "method": {"name": "r²SCAN", "program": "dft", "known_error": "On compounds other than oxides and halides in our tests, it missed measured formation enthalpies by 0.06 eV per atom and volumes by 1.6% on average. Its competing phases and elements may have used any of our builds. Put on one zero, their energies agreed within 0.13 meV per atom in nine of ten, but about one magnetic run in fifty ended in another state."}, "notes": ["The values with spin–orbit coupling rest on a further run, with no atom moved. All the others leave it out.", "The hull is built from a list of measured and predicted phases of these elements, in the same method. Most of those were relaxed by a learned potential and then loosely by DFT, which in a few left the potential's cell as it was.", "In our tests the cohesive energies of 22 transition metals missed by 0.4 eV per atom on average, and a compound carries its elements' errors in proportion.", "The formation energy leaves out zero-point energy, which matters with so much hydrogen.", "A label such as Li1 counts that element's sites, in the structure's order.", "The formation energy is relative to bcc Li, fcc Ir and H₂ molecules.", "Our list of phases has no other structure of this formula, so none was compared.", "The gap in r²SCAN is typically 20 to 30% too narrow, by our tests.", "With spin–orbit coupling a gap in r²SCAN is usually too narrow, so it needn't be nearer the real one than the gap without."], "caution": "Some of these results are doubtful; see the notes after them.", "values": {"formation_energy_eV_per_atom": -0.531, "energy_above_hull_meV_per_atom": 0, "cohesive_energy_eV_per_atom": 3.12, "band_gap_eV": 3.52, "gap_is_direct": false, "least_direct_gap_eV": 3.6, "density_g_per_cm3": 4.26, "volume_Å3_per_atom": 8.53, "magnetic_order": "none", "formation_energy_with_spin_orbit_eV_per_atom": -0.529, "band_gap_with_spin_orbit_eV": 3.32, "least_direct_gap_with_spin_orbit_eV": 3.32, "dimensions_of_bonding": 3, "is_polar": false, "nearest_neighbours_Å": {"Ir–H": 1.64, "Li–H": 1.85}, "neighbours": {"Li1": "7 H at 2.07 to 2.20 Å", "Li2": "7 H (3 at 1.85 to 1.99 and 4 at 2.34 to 2.42 Å)", "Li3": "10 H (4 at 1.89 to 2.08 and 6 at 2.39 to 2.46 Å)", "Ir": "6 H (1 at 1.64 and 5 at 1.66 Å) [IrH₆ octahedron]", "H1 and H2": "1 Ir at 1.64 to 1.66 Å and 4 Li (2 at 1.85 to 2.11 and 2 at 2.39 to 2.42 Å)", "H3": "1 Ir at 1.66 Å and 4 Li (3 at 1.99 to 2.08 and 1 at 2.46 Å)", "H4": "1 Ir at 1.66 Å and 4 Li at 2.08 to 2.42 Å"}, "shortest_distances_of_other_pairs_Å": {"Li–Ir": 2.68, "Li–Li": 2.77}, "lowest_mixture_of_other_formulas": [{"formula": "Li2IrH7", "space_group": "P4_2nm", "share_of_atoms": 0.5, "formation_energy_eV_per_atom": -0.361, "structure_is_from": "our own calculations"}, {"formula": "Li3IrH4", "space_group": "Cmcm", "share_of_atoms": 0.4, "formation_energy_eV_per_atom": -0.481, "structure_is_by_analogy": true}, {"formula": "LiH", "space_group": "Fm-3m", "share_of_atoms": 0.1, "formation_energy_eV_per_atom": -0.468, "structure_is_from": "the Materials Project"}], "energy_above_that_mixture_meV_per_atom": -112}, "structure": {"cell": {"a": 8.464, "b": 4.742, "c": 8.501}, "sites": [["Li", "4c", 0.0401, 0.25, 0.1323], ["Li", "4c", 0.2292, 0.25, 0.7435], ["Li", "4c", 0.3977, 0.25, 0.0227], ["Ir", "4c", 0.2245, 0.25, 0.3971], ["H", "4c", 0.115, 0.25, 0.5585], ["H", "4c", 0.3294, 0.25, 0.2346], ["H", "8d", 0.1037, 0.0071, 0.3241], ["H", "8d", 0.1559, 0.5033, 0.9688]], "relaxed_in": "r²SCAN", "before_relaxation": {"source": "a calculated one from the Materials Project", "space_group": "Pnma", "cell": {"a": 8.448, "b": 4.73, "c": 8.49}, "sites": [["Li", "4c", 0.0417, 0.25, 0.1318], ["Li", "4c", 0.2281, 0.25, 0.7433], ["Li", "4c", 0.395, 0.25, 0.0236], ["Ir", "4c", 0.2249, 0.25, 0.3979], ["H", "4c", 0.1129, 0.25, 0.5585], ["H", "4c", 0.3324, 0.25, 0.236], ["H", "8d", 0.1043, 0.0061, 0.3234], ["H", "8d", 0.1558, 0.502, 0.971]]}}, "notes_on_the_results": {"notes": ["A learned potential took the relaxation's first steps, and DFT finished it. Its relaxation looked for no distortion of lower symmetry, except any that an order of spins or orbitals brings. A separate calculation of its harmonic phonons, in the same method, gave an imaginary mode. That may mean that the crystal would distort at 0 K. These values are for the structure as given.", "Through its 7 H, Li1 shares faces with 1 Li and 1 Ir, edges with 6 Li and 1 Ir, and corners with 6 Li and 2 Ir. Through its 7 H, Li2 shares faces with 1 Li and 2 Ir, edges with 5 Li, and corners with 7 Li and 1 Ir. Through its 10 H, Li3 shares faces with 4 Li and 3 Ir, edges with 3 Li, and corners with 9 Li and 1 Ir. Through its 6 H, Ir shares faces with 6 Li, an edge with 1 Li, and corners with 4 Li.", "The relaxed crystal is itself among the listed phases, one from the Materials Project, and the Materials Project or the COD lists a sample in its space group.", "No moments survive from a start with parallel spins.", "The band gap is indirect, from Γ to a point near k = (0, 0.42, 0). The least direct gap lies at a point near k = (0, 0.42, 0). Here k is in the reciprocal axes of the conventional cell."]}, "run_times": {"relaxation_and_ground_state": ["The learned potential PET-MAD, first guess at the structure, which DFT may not use (40 atoms): 17 s on 4 vCPUs (AMD EPYC).", "r²SCAN single point, 2 runs (40 atoms, 24 k-points): 8 s and 17 s (spin-polarised) on 4 vCPUs (AMD EPYC).", "r²SCAN single point (40 atoms, 128 k-points): 11 s on 16 vCPUs (AMD EPYC).", "r²SCAN relaxation (40 atoms, 24 k-points, 6 steps): 10 s on 16 vCPUs (AMD EPYC).", "r²SCAN single point with band energies, 2 runs (40 atoms, 24 k-points): 5 s (bands at 16 k-points) and 9 s (bands at 52 k-points) on 16 vCPUs (AMD EPYC).", "r²SCAN+SOC single point with band energies, 2 runs (40 atoms, 24 k-points): 12 s (with a search for the band edges over many further k-points) and 22 s (bands at 13 k-points) on 16 vCPUs (AMD EPYC).", "Together these used 21 vCPU-minutes."]}}